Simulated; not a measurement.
{"formula": "Bi2Se3", "space_group": "Pnma", "property": "Seebeck coefficient against doping and temperature", "of": {"carriers": "electrons"}, "method": {"name": "Boltzmann equation at a constant relaxation time, on r²SCAN's bands with spin–orbit coupling and without rVV10", "program": "The DFT code and BoltzTraP2 26.3.1", "known_error": "In our tests on 18 doped crystals with gaps under 1 eV in r²SCAN, it missed 76 measured coefficients by 24 μV/K in the median, and nine in ten by under 100. Our checks add no k-points between the lines that a note describes, so a value can occasionally be off by several times what they show, above all where many bands cross near an edge, as in a supercell."}, "notes": ["Each mass is that of one parabolic band with as many electrons and the same conductivity or Seebeck coefficient. Those are of the electrons alone, and count the undoped crystal's own among them.", "The values without an axis are for grains of all orientations side by side.", "While one sign of carrier conducts, the coefficient depends on how the relaxation time changes with energy, and not on its length. The second set of values has scattering in proportion to the density of states, which in doped crystals missed measurements by more, nearly always falling short, and sometimes had the wrong sign.", "The highest power factor is sought among the dopings of 10¹⁷ to 10²¹ per cm³ that give the coefficient the carriers' own sign, and leave the Fermi level within 0.5 eV of the gap.", "Doping only moves the Fermi level in the static crystal's bands, which is crude at 10²¹ per cm³. Phonon drag and polarons are left out, and whether the crystal can be so doped or so heated isn't calculated.", "The remaining notes are on the crystal's structure and ground state.", "A real form can lie above another if it is made at high pressure or temperature. DFT can also misrank two forms, as r²SCAN puts rutile above anatase, and hcp Co above bcc.", "Without spin–orbit coupling, the gap in r²SCAN+rVV10 of a compound of Pb, Bi or Po can be far wider than the real one, as it is in PbTe and Bi₂Te₃.", "With spin–orbit coupling a gap in r²SCAN+rVV10 is usually too narrow, so it needn't be nearer the real one than the gap without."], "caution": "Some of these results are doubtful; see the notes after them.", "values": {"net_doping_per_cm3": [1e+18, 1e+19, 1e+20, 1e+21], "seebeck_coefficient_microvolt_per_K": {"300 K": [-492, -296, -116, -34], "600 K": [-569, -377, -187, -60], "900 K": [-266, -405, -238, -86]}, "seebeck_coefficient_with_scattering_by_density_of_states_microvolt_per_K": {"300 K": [-446, -252, -85, -3], "600 K": [-526, -331, -140, -16], "900 K": [-400, -368, -184, -35]}, "seebeck_coefficient_by_axis_microvolt_per_K": {"a": {"300 K": [-500, -303, -115, -9], "600 K": [-562, -367, -171, -32], "900 K": [-373, -397, -216, -70]}, "b": {"300 K": [-496, -301, -127, -36], "600 K": [-583, -393, -204, -67], "900 K": [-256, -419, -255, -94]}, "c": {"300 K": [-484, -288, -107, -42], "600 K": [-559, -368, -179, -62], "900 K": [-224, -393, -232, -81]}}, "conductivity_over_relaxation_time_1e18_per_ohm_m_s": {"300 K": [0.054, 0.53, 4.6, 21], "600 K": [0.041, 0.41, 3.7, 21], "900 K": [0.11, 0.34, 3.0, 19]}, "conductivity_over_relaxation_time_by_axis_1e18_per_ohm_m_s": {"a": {"300 K": [0.038, 0.38, 3.4, 9.7], "600 K": [0.029, 0.28, 2.5, 9.5], "900 K": [0.064, 0.22, 1.9, 9.2]}, "b": {"300 K": [0.057, 0.56, 4.9, 31], "600 K": [0.047, 0.47, 4.4, 30], "900 K": [0.14, 0.42, 3.8, 28]}, "c": {"300 K": [0.068, 0.66, 5.4, 23], "600 K": [0.048, 0.47, 4.1, 22], "900 K": [0.13, 0.38, 3.3, 20]}}, "undoped_seebeck_coefficient_microvolt_per_K": {"600 K": -256, "900 K": -173}, "undoped_seebeck_coefficient_with_scattering_by_density_of_states_microvolt_per_K": {"600 K": -543, "900 K": -372}, "undoped_seebeck_coefficient_by_axis_microvolt_per_K": {"a": {"600 K": -510, "900 K": -319}, "b": {"600 K": -203, "900 K": -157}, "c": {"600 K": -190, "900 K": -124}}, "undoped_conductivity_over_relaxation_time_1e18_per_ohm_m_s": {"600 K": 0.005, "900 K": 0.1}, "undoped_conductivity_over_relaxation_time_by_axis_1e18_per_ohm_m_s": {"a": {"600 K": 0.0028, "900 K": 0.054}, "b": {"600 K": 0.006, "900 K": 0.13}, "c": {"600 K": 0.0061, "900 K": 0.12}}, "undoped_carriers_of_each_sign_per_cm3": {"600 K": 8.3e+16, "900 K": 2.1e+18}, "fermi_level_above_the_conduction_band_bottom_eV": {"300 K": [-0.09, -0.03, 0.06, 0.26], "600 K": [-0.23, -0.11, 0.02, 0.25], "900 K": [-0.33, -0.22, -0.04, 0.23]}, "conductivity_mass_in_electron_masses": {"300 K": [0.52, 0.53, 0.62, 1.3], "600 K": [0.69, 0.69, 0.76, 1.4], "900 K": [0.88, 0.88, 0.94, 1.5]}, "seebeck_mass_in_electron_masses": {"300 K": [0.99, 0.98, 0.93, 1.1], "600 K": [0.94, 0.94, 0.93, 1.0], "900 K": [0.96, 0.96, 0.96, 1.0]}, "highest_power_factor_over_relaxation_time_1e10_W_per_m_K2_s": {"300 K": 6.8, "600 K": 13, "900 K": 19}, "doping_at_that_power_factor_per_cm3": {"300 K": 5e+19, "600 K": 1e+20, "900 K": 3e+20}, "seebeck_coefficient_at_that_power_factor_microvolt_per_K": {"300 K": -166, "600 K": -170, "900 K": -168}, "gap_of_these_bands_eV": 0.79}, "structure": {"cell": {"a": 11.963, "b": 4.121, "c": 11.541}, "sites": [["Bi", "4c", 0.0147, 0.25, 0.171], ["Bi", "4c", 0.3449, 0.25, 0.9614], ["Se", "4c", 0.0534, 0.25, 0.633], ["Se", "4c", 0.2161, 0.25, 0.3027], ["Se", "4c", 0.3745, 0.25, 0.5531]], "relaxed_in": "r²SCAN+rVV10", "starting_structure": "a measured one from the Crystallography Open Database"}, "ground_state": {"method": "r²SCAN+rVV10", "program": "dft", "energy_above_hull_meV_per_atom": 11, "magnetic_order": "none"}, "notes_on_the_results": {"notes": ["The undoped crystal's own electrons and holes change the coefficient by 10 μV/K or more up to 10¹⁹ per cm³ at 900 K, and the second set's often at heavier doping and lower temperature too. Those values hang on the gap, and on giving electrons and holes the same relaxation time. r²SCAN usually makes a gap too narrow. HSE06 gives these bands a gap of 0.99 eV.", "The bands have a gap of 0.79 eV, against a gap of 1.29 eV without spin–orbit coupling.", "Within 0.3 eV of their bottom, the conduction bands have minima at a point near k = (0, 0.1, 0) (2 valleys), at a point near k = (0, 0, 0.19) (2 valleys), at a point near k = (0.5, 0.26, 0) (2 valleys, 0.21 eV higher) and at a point near k = (0.25, 0, 0) (2 valleys, 0.25 eV higher). Here k is in the reciprocal axes of the conventional cell. Valleys with a barrier of under 15 meV between them count as one. Where two bands cross, the interpolation can make the crossing look like a valley.", "The sums count the calculated bands' states within 1.2 eV of the band edges, with BoltzTraP2's limit on the Fermi function's argument (fd._FD_XMAX) set to 60. For the second set, our script finds the mean squared velocity at each energy in bins of 0.005 meV, on up to eight randomly shifted k-meshes.", "BoltzTraP2 interpolated the bands from 873 k-points that symmetry leaves distinct, and misses further points near the edges by about 1 meV. The crystal's lattice planes lie up to 12.0 Å apart, so each k-point near a band edge was put on a line of 16 across the zone, at right angles to those planes. As a check, the sums were repeated with lines of half as many, and with a Fourier series that is smoother from one line to the next, each time with other random shifts. That changes the given tables of Seebeck coefficients and conductivities by 2% or less, with a coefficient's size taken as at least 86 μV/K and at most 500.", "The undoped values hang on the gap, and the coefficient above all on the assumption that electrons and holes have the same relaxation time. At 600 K they hold only for a perfect crystal, since a real one's defects can outnumber so few carriers. At 300 K so few carriers cross the gap that they aren't given.", "The remaining notes are on the crystal's structure and ground state.", "The crystal lies 11 meV per atom above another structure of this formula, a measured one (COD 9011965) in space group R-3m.", "The ground state's band edges weren't searched for again with spin–orbit coupling, so its gap with that may be too wide."]}, "run_times": {"this_property": ["r²SCAN single point (20 atoms, 20 k-points): 21 s on 4 vCPUs (AMD EPYC).", "r²SCAN single point (20 atoms, 84 k-points): 16 s on 16 vCPUs (AMD EPYC).", "r²SCAN single point with band energies, 4 runs (20 atoms, 20 k-points): from 13 s (bands at 22 k-points) to 20 s (bands at 55 k-points) on 16 vCPUs (AMD EPYC), summing to 68 s.", "r²SCAN+SOC single point with band energies, 4 runs (20 atoms, 20 k-points): from 50 s (bands at 24 k-points) to 1.9 min (bands at 67 k-points) on 16 vCPUs (AMD EPYC), summing to 6.4 min.", "r²SCAN+SOC single point with band energies, 5 runs (20 atoms, 20 k-points): from 3.5 min to 12 min (both of those: bands at 129 k-points) on 16 vCPUs (Intel Xeon), summing to 36 min.", "BoltzTraP2, band interpolation and Boltzmann transport, 3 runs (20 atoms, 20 bands): from 12 s (457 irreducible k-points) to 20 s (873 irreducible k-points) on 4 vCPUs (AMD EPYC), summing to 50 s.", "BoltzTraP2, band interpolation and search for valleys (20 atoms, 20 bands, 232 irreducible k-points): 3 s on 4 vCPUs (AMD EPYC).", "Together these used 12 vCPU-hours."]}}